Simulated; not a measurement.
{"material": "amorphous SiO₂/largely crystalline HfO₂ with an oxide layer of 50% Ba and 50% Nb", "family": "dipole layers between amorphous silica and largely crystalline hafnia", "design": {"dopant": "Ba", "codopant": "Nb", "share": 50}, "added_cations_1e14_per_cm2": {"Ba": 3.63, "Nb": 3.63}, "method": "Learned potentials made this structure. NEP89 quenched the two films, and PET-MAD relaxed them, and then, with every mass set to 25 u, melted the middle of the stack at 5000 K, held it at 3200 K for 4.5 ps, cooled it to 1400 K in 9 ps and then to 100 K, and relaxed it. r²SCAN at 500 eV (PAW, Γ point, dipole correction) then relaxed it for up to 12 steps, towards 0.12 eV/Å. Atoms tagged 0 stayed where the potentials put them, and those tagged 2 moved as one body. The undoped stacks' and crystalline oxides' values were calculated beforehand in the DFT code, with the same PAW files. A threshold shift is the vacuum step of a blank, which is the same stack with a layer of HfO₂, less this stack's.", "check_against_measurements": "This method missed its check: for six elements, differences between mean shifts were 0.32 V off, where 0.25 was allowed and predicting no change gives 0.44. That supports a large change's direction, and not its size. The other quantities are unchecked. No measured shift was compared for Ba. No measured shift was compared for Nb.", "limits": "There is no silicon channel, gate metal or fixed charge, and the layer was put at the interface by hand. The potentials have no explicit long-range electrostatics. PET-MAD's energies favour large dipoles more than r²SCAN's do, so it probably exaggerates differences between layers. The slab's free faces can set its gap. The melt's height is fixed by an assumed volume for each oxide, which the added thickness mostly repeats.", "note": "This is one small glass. Its step scatters from glass to glass by 0.6 to 1.2 V, depending on the layer, so only the mean of many is a prediction. A state's shares are as the DFT code divides it among the atoms, and another division would give other shares.", "zero_of_the_shifts": "The blank only adds HfO₂ to HfO₂, which should shift nothing, yet its vacuum step lies 0.26 ± 0.05 V from that of the stack with no layer, for an unknown cause. So the zero of these shifts is unsure by about that much, and those from the blank were mostly more negative than the measured ones.", "threshold_shift_of_all_cells_V": {"mean": -0.804, "standard_error": 0.074, "cells": 128, "mean_from_the_stack_with_no_layer": -0.539}, "r2SCAN": {"vacuum_step_hafnia_less_silica_eV": -0.263, "slab_gap_eV": 2.837, "highest_filled_state_shares": {"O": 0.96, "Si": 0.0, "Hf": 0.04, "Ba": 0.0, "Nb": 0.0}, "lowest_empty_state_shares": {"O": 0.31, "Si": 0.01, "Hf": 0.04, "Ba": 0.01, "Nb": 0.63}, "threshold_shift_V": -1.281, "largest_force_left_eV_per_angstrom": 0.11, "dopants": {"Ba": {"effective_coordination_number": 6.74, "oxygen_bond_angstrom": 2.795, "share_of_its_oxygens_on_Si": 0.48, "share_of_its_oxygens_on_Hf": 0.63}, "Nb": {"effective_coordination_number": 4.56, "oxygen_bond_angstrom": 1.917, "share_of_its_oxygens_on_Si": 0.32, "share_of_its_oxygens_on_Hf": 0.58}}, "Si_O_Si_bridges": 40, "oxygens_on_one_Si": 16, "O_O_bonds": 0}, "structure_from_the_learned_potentials": {"cell_angstrom": [10.5, 10.5, 30.0], "elements": "O Si Si Si O O O Si O O O O O O O Si O O Si Si O O Si O O Si O O Si O Si O Si O Si O O O Si O O O O O Si Si O O O Si O O O O Si O O Si O O O O O Si O Si O Si Si Si O O O O O Hf O Hf O O Hf Hf Hf Hf Hf O O O Hf O O O O Hf O Hf O O O O O O O O O O O O O Hf O Hf Hf O Hf Hf O O O O Hf Hf O O O Hf O O Hf O Hf Hf Hf O O O Hf O O O O Hf O O Ba O Ba O O O O Nb O Nb O Nb Nb O O Ba O O O O O Ba", "tags": "1110101001101010110001001000111010000111111011110110101010000101001110101111211111112121212222212212122212221221222111112111222111222211221221211111111111111111111111", "positions_angstrom": [[0.132, 5.899, 10.717], [6.118, 8.276, 10.279], [0.522, 7.174, 9.826], [6.634, 8.382, 7.592], [4.114, 4.37, 13.603], [3.826, 2.789, 8.906], [1.283, 10.327, 12.572], [9.465, 2.589, 8.359], [0.504, 2.255, 7.896], [3.772, 3.149, 11.439], [0.258, 3.434, 11.443], [0.215, 10.23, 7.853], [5.183, 2.322, 15.789], [9.564, 5.928, 6.172], [6.066, 9.437, 11.426], [0.152, 10.073, 6.218], [9.566, 5.157, 13.096], [5.924, 1.749, 10.554], [8.408, 1.641, 5.923], [4.251, 2.934, 7.367], [5.741, 6.997, 7.593], [7.168, 0.57, 15.817], [5.97, 5.375, 7.514], [7.142, 5.053, 6.451], [5.887, 4.725, 11.599], [5.689, 0.572, 6.185], [8.088, 7.968, 7.048], [10.138, 7.206, 8.482], [10.37, 1.924, 10.946], [4.639, 7.746, 9.937], [6.919, 5.28, 10.458], [8.391, 1.663, 7.557], [4.313, 2.122, 10.299], [6.766, 9.087, 9.034], [2.854, 0.858, 6.23], [1.548, 0.157, 5.558], [4.211, 0.313, 5.515], [0.369, 8.461, 10.834], [9.83, 4.791, 11.549], [1.816, 2.792, 16.287], [6.98, 6.93, 10.622], [1.002, 7.903, 13.425], [1.056, 1.108, 10.103], [4.683, 4.481, 7.068], [1.242, 8.312, 15.014], [5.678, 0.97, 16.444], [4.753, 10.194, 15.997], [9.193, 2.187, 9.873], [3.076, 2.492, 6.305], [7.61, 3.741, 18.164], [8.351, 4.663, 10.85], [6.43, 4.784, 8.95], [5.588, 0.829, 13.097], [9.149, 4.119, 7.963], [4.312, 4.577, 12.001], [2.651, 0.53, 7.84], [2.114, 7.068, 9.476], [9.586, 7.378, 6.949], [9.504, 0.503, 5.524], [8.792, 3.213, 5.524], [6.974, 1.133, 5.334], [3.904, 0.622, 10.898], [6.045, 9.573, 6.679], [5.454, 0.48, 11.55], [5.433, 1.809, 7.221], [8.686, 4.574, 6.469], [8.9, 9.466, 13.785], [1.368, 8.799, 12.093], [3.281, 7.205, 10.598], [1.196, 0.878, 8.474], [0.151, 7.486, 15.844], [10.424, 8.464, 6.052], [8.634, 4.522, 19.188], [9.661, 1.212, 12.197], [6.42, 3.212, 19.115], [10.129, 3.308, 20.416], [10.183, 1.204, 22.851], [1.683, 6.284, 19.376], [4.976, 7.595, 21.043], [0.156, 5.325, 20.344], [10.356, 2.481, 16.764], [9.114, 6.51, 19.662], [6.576, 8.537, 20.176], [3.438, 8.823, 20.434], [6.683, 4.983, 24.239], [2.393, 10.057, 17.246], [4.934, 8.935, 24.604], [10.44, 7.689, 18.811], [4.934, 7.567, 23.134], [7.207, 6.908, 18.889], [3.178, 3.732, 22.654], [6.683, 6.45, 22.845], [10.186, 3.732, 22.657], [10.182, 4.981, 24.242], [3.181, 1.203, 22.848], [0.985, 9.527, 18.415], [4.93, 3.686, 24.604], [1.435, 8.931, 24.605], [7.047, 4.859, 17.133], [10.182, 6.451, 22.849], [3.293, 2.426, 18.642], [1.435, 3.685, 24.616], [1.432, 0.874, 24.666], [8.433, 0.878, 24.665], [4.5, 6.95, 13.711], [8.429, 6.129, 24.663], [6.69, 3.73, 22.656], [4.934, 0.876, 24.658], [4.891, 2.422, 21.027], [4.933, 2.317, 23.133], [6.69, 8.98, 22.65], [8.03, 0.034, 17.589], [1.432, 7.566, 23.131], [1.432, 6.128, 24.663], [8.433, 7.568, 23.131], [10.161, 5.759, 14.909], [7.736, 8.651, 17.076], [5.356, 7.274, 16.284], [10.034, 0.25, 17.701], [1.882, 7.547, 20.972], [10.183, 10.228, 24.237], [3.121, 1.554, 20.352], [7.575, 10.218, 19.653], [3.159, 4.99, 19.306], [3.184, 6.452, 22.849], [6.685, 10.232, 24.235], [10.185, 8.981, 22.65], [2.007, 10.308, 19.97], [6.48, 1.481, 20.14], [8.261, 7.605, 21.014], [1.432, 2.319, 23.14], [8.435, 2.321, 23.138], [3.182, 10.228, 24.235], [8.438, 3.686, 24.615], [0.991, 9.908, 15.077], [8.319, 2.421, 17.504], [3.182, 4.98, 24.24], [6.686, 1.202, 22.846], [4.716, 0.012, 20.542], [4.934, 6.128, 24.666], [8.436, 8.935, 24.607], [3.899, 8.735, 17.093], [3.182, 8.98, 22.648], [8.107, 6.535, 15.328], [6.416, 8.899, 14.113], [3.482, 5.76, 11.296], [5.294, 4.974, 20.651], [8.379, 2.249, 20.872], [3.875, 4.888, 16.425], [1.698, 5.539, 14.473], [0.353, 2.853, 18.658], [3.504, 5.921, 14.774], [1.404, 2.397, 21.026], [2.681, 3.97, 17.567], [5.04, 8.68, 18.767], [10.169, 0.174, 13.784], [7.066, 6.828, 16.822], [2.856, 8.345, 11.661], [9.758, 1.551, 15.0], [7.325, 2.915, 14.383], [1.332, 5.267, 17.593], [2.6, 7.97, 18.606], [2.739, 7.824, 15.561], [6.08, 0.871, 18.046], [9.725, 4.173, 15.927], [3.232, 1.687, 14.197]]}, "structure_after_r2SCAN": {"cell_angstrom": [10.5, 10.5, 30.0], "elements": "O Si Si Si O O O Si O O O O O O O Si O O Si Si O O Si O O Si O O Si O Si O Si O Si O O O Si O O O O O Si Si O O O Si O O O O Si O O Si O O O O O Si O Si O Si Si Si O O O O O Hf O Hf O O Hf Hf Hf Hf Hf O O O Hf O O O O Hf O Hf O O O O O O O O O O O O O Hf O Hf Hf O Hf Hf O O O O Hf Hf O O O Hf O O Hf O Hf Hf Hf O O O Hf O O O O Hf O O Ba O Ba O O O O Nb O Nb O Nb Nb O O Ba O O O O O Ba", "tags": "1110101001101010110001001000111010000111111011110110101010000101001110101111211111112121212222212212122212221221222111112111222111222211221221211111111111111111111111", "positions_angstrom": [[0.118, 5.934, 10.735], [6.119, 8.268, 10.277], [0.524, 7.19, 9.828], [6.634, 8.382, 7.592], [4.108, 4.37, 13.594], [3.826, 2.789, 8.906], [1.316, 10.332, 12.581], [9.465, 2.589, 8.359], [0.504, 2.255, 7.896], [3.775, 3.152, 11.423], [0.267, 3.454, 11.391], [0.215, 10.23, 7.853], [5.149, 2.306, 15.831], [9.564, 5.928, 6.172], [6.055, 9.429, 11.418], [0.152, 10.073, 6.218], [9.584, 5.117, 13.1], [5.922, 1.735, 10.558], [8.408, 1.641, 5.923], [4.251, 2.934, 7.367], [5.741, 6.997, 7.593], [7.152, 0.586, 15.816], [5.97, 5.375, 7.514], [7.142, 5.053, 6.451], [5.882, 4.733, 11.587], [5.689, 0.572, 6.185], [8.088, 7.968, 7.048], [10.138, 7.206, 8.482], [10.382, 1.931, 10.936], [4.643, 7.732, 9.929], [6.921, 5.276, 10.459], [8.391, 1.663, 7.557], [4.318, 2.119, 10.299], [6.766, 9.087, 9.034], [2.854, 0.858, 6.23], [1.548, 0.157, 5.558], [4.211, 0.313, 5.515], [0.383, 8.49, 10.814], [9.832, 4.796, 11.541], [1.824, 2.753, 16.302], [6.99, 6.926, 10.603], [1.005, 7.895, 13.396], [1.065, 1.111, 10.094], [4.683, 4.481, 7.068], [1.244, 8.288, 14.989], [5.664, 0.954, 16.466], [4.758, 10.166, 16.014], [9.197, 2.17, 9.866], [3.076, 2.492, 6.305], [7.613, 3.719, 18.189], [8.358, 4.667, 10.835], [6.43, 4.784, 8.95], [5.523, 0.79, 13.1], [9.149, 4.119, 7.963], [4.31, 4.576, 11.999], [2.651, 0.53, 7.84], [2.113, 7.066, 9.469], [9.586, 7.378, 6.949], [9.504, 0.503, 5.524], [8.792, 3.213, 5.524], [6.974, 1.133, 5.334], [3.893, 0.612, 10.861], [6.045, 9.573, 6.679], [5.429, 0.466, 11.547], [5.433, 1.809, 7.221], [8.686, 4.574, 6.469], [8.896, 9.45, 13.723], [1.378, 8.813, 12.082], [3.281, 7.2, 10.592], [1.196, 0.878, 8.474], [0.168, 7.448, 15.823], [10.424, 8.464, 6.052], [8.626, 4.502, 19.213], [9.713, 1.229, 12.206], [6.429, 3.167, 19.132], [10.154, 3.288, 20.435], [10.199, 1.152, 22.85], [1.698, 6.255, 19.364], [4.991, 7.549, 21.035], [0.172, 5.297, 20.331], [10.383, 2.421, 16.793], [9.133, 6.486, 19.657], [6.583, 8.505, 20.177], [3.452, 8.788, 20.448], [6.699, 4.931, 24.239], [2.379, 10.008, 17.221], [4.95, 8.883, 24.604], [10.441, 7.671, 18.801], [4.951, 7.515, 23.133], [7.265, 6.925, 18.83], [3.195, 3.68, 22.653], [6.699, 6.398, 22.844], [10.202, 3.68, 22.656], [10.199, 4.929, 24.242], [3.197, 1.151, 22.848], [0.997, 9.507, 18.422], [4.946, 3.633, 24.604], [1.452, 8.879, 24.605], [7.041, 4.821, 17.143], [10.198, 6.399, 22.849], [3.287, 2.408, 18.656], [1.451, 3.632, 24.616], [1.448, 0.822, 24.666], [8.449, 0.826, 24.664], [4.534, 6.93, 13.684], [8.445, 6.077, 24.663], [6.706, 3.678, 22.656], [4.95, 0.824, 24.658], [4.912, 2.364, 21.027], [4.95, 2.264, 23.132], [6.706, 8.928, 22.65], [8.033, -0.006, 17.565], [1.448, 7.514, 23.13], [1.448, 6.076, 24.663], [8.45, 7.516, 23.131], [10.204, 5.706, 14.913], [7.719, 8.64, 16.964], [5.332, 7.216, 16.253], [10.04, 0.24, 17.696], [1.896, 7.504, 20.969], [10.199, 10.176, 24.236], [3.134, 1.524, 20.362], [7.59, 10.164, 19.611], [3.183, 4.98, 19.293], [3.201, 6.4, 22.848], [6.701, 10.179, 24.235], [10.201, 8.928, 22.649], [2.042, 10.286, 19.966], [6.517, 1.441, 20.158], [8.252, 7.541, 21.012], [1.448, 2.267, 23.14], [8.451, 2.268, 23.137], [3.198, 10.176, 24.235], [8.454, 3.634, 24.614], [0.98, 9.879, 15.062], [8.331, 2.422, 17.499], [3.198, 4.928, 24.24], [6.703, 1.15, 22.845], [4.749, -0.058, 20.547], [4.951, 6.076, 24.666], [8.452, 8.882, 24.606], [3.905, 8.693, 17.088], [3.198, 8.928, 22.648], [8.121, 6.445, 15.328], [6.418, 8.918, 14.124], [3.474, 5.754, 11.282], [5.312, 4.922, 20.672], [8.402, 2.209, 20.863], [3.886, 4.862, 16.399], [1.725, 5.519, 14.468], [0.37, 2.851, 18.666], [3.531, 5.932, 14.776], [1.417, 2.359, 21.024], [2.704, 3.945, 17.562], [5.06, 8.637, 18.742], [10.165, 0.16, 13.785], [7.063, 6.801, 16.797], [2.862, 8.345, 11.647], [9.749, 1.516, 15.02], [7.374, 3.043, 14.603], [1.344, 5.236, 17.583], [2.608, 7.946, 18.602], [2.749, 7.816, 15.516], [6.093, 0.844, 18.051], [9.753, 4.119, 15.923], [3.222, 1.671, 14.214]]}, "run_times": ["melt and quench of 2 cells with the learned potential PET-MAD, 64 runs (166 atoms): 2,887 to 5,037 s each on 4 vCPUs (AMD EPYC, Intel Xeon).", "r²SCAN relaxation, 128 runs (166 atoms): 111 to 1,310 s each on 16 vCPUs (AMD EPYC, Intel Xeon).", "HSE06 single point, 4 runs (166 atoms): 377 to 458 s each on 16 vCPUs (AMD EPYC)."]}